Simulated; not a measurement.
{"formula": "YFeGe2", "space_group": "Pnma", "property": "orbital make-up of the electronic states", "method": {"name": "r²SCAN, with Löwdin's projections of the states", "program": "our DFT code", "known_error": "In our tests on 61 crystals, our DFT code and VASP agreed within 0.05 eV on a centre and 1 point on a share nine times in ten, but another choice of orbitals often changes a share by 10 to 60% of itself, and typically moves a centre by 0.1 eV, or by 0.3 for an early metal's d and 0.7 for a metal's p."}, "notes": ["Our DFT code projects the states on free atoms' orbitals, made orthogonal by Löwdin's method, and our own script averages over energy, so counts and shares are approximate.", "A shell's centre is the mean energy of the middle 80% of its filled states, over all its element's atoms, and its marks are the means around their 10% and 90% points. Its count includes its share of the bonds, so a formally empty shell has one too.", "Energies are from the Fermi level, and states are counted down to −12 eV, or −17 for Y 4d, Ge 4s and Ge 4p. A shell may have gaps between its marks, so its centre is a mean and needn't be a level. Weight in a distant band can pull a mark far out, and the centre too.", "Densities of states are of both spins, and are converged to about 5%, except beside narrow peaks and in dips. Those at the Fermi level are averaged over about 0.1 eV, so beside a steep edge they take in its tail.", "The rest of the states lies in shells that aren't named, such as most elements' outer s, or in no orbital, as between the atoms. Most metals' empty p shells aren't projected on, so their neighbours' counts and shares take in part of that weight.", "The d shell of Y is wide enough to take in part of the neighbours' states, so its weight in the filled states and at the Fermi level can be too high.", "The remaining notes are on the crystal's structure and ground state.", "r²SCAN puts the magnetic metals Cr, Fe and Co too low in energy beside many of their compounds, so one that has been made can seem unstable, most of all where that element is among its competing phases.", "r²SCAN can give a metal moments that are too large, or that the real one lacks, and can choose the wrong order."], "structure": {"cell": {"a": 7.277, "b": 3.914, "c": 10.158}, "sites": [["Y", "4c", 0.1457, 0.25, 0.1342], ["Fe", "4c", 0.4885, 0.25, 0.8955], ["Ge", "4c", 0.1514, 0.25, 0.8106], ["Ge", "4c", 0.219, 0.25, 0.4375]], "relaxed_in": "r²SCAN", "starting_structure": "a calculated one from the Alexandria database"}, "values": {"filled_shells": {"Y 4d": {"electrons_per_atom": 2.2, "centre_eV": -2.9, "lower_mark_eV": -8.6, "upper_mark_eV": -0.6}, "Fe 3d": {"electrons_per_atom": 6.8, "centre_eV": -2.66, "lower_mark_eV": -4.4, "upper_mark_eV": -0.7}, "Ge 4s": {"electrons_per_atom": 1.3, "centre_eV": -9.51, "lower_mark_eV": -11.8, "upper_mark_eV": -5.0}, "Ge 4p": {"electrons_per_atom": 3.0, "centre_eV": -3.71, "lower_mark_eV": -7.6, "upper_mark_eV": -1.3}}, "states_at_the_fermi_level_per_eV_per_atom": 0.33, "mean_states_per_eV_per_atom_in_ranges_from_the_fermi_level": {"−1.5 to 0 eV": 0.55, "−0.3 to 0 eV": 0.34, "0 to 0.3 eV": 0.37, "0 to 1.5 eV": 0.57}, "shares_at_the_fermi_level_percent": {"Fe 3d": 55, "Y 4d": 21, "Ge 4p": 17, "Ge 4s": 2, "the rest": 4}, "states_at_the_fermi_level_per_eV_per_atom_of_its_element": {"Y 4d": 0.28, "Fe 3d": 0.73, "Ge 4s": 0.014, "Ge 4p": 0.12}}, "ground_state": {"method": "r²SCAN", "program": "our DFT code", "energy_above_hull_meV_per_atom": 52, "magnetic_order": "antiferromagnetic"}, "notes_on_the_results": {"notes": ["Within 1.5 eV of the Fermi level the density of states, per eV and atom and averaged over about 0.1 eV, is highest (0.87) at +1.15 eV. Within 1.5 eV of the Fermi level it is lowest (0.32) at −0.10 eV."]}, "run_times": {"this_property": ["Our DFT code, r²SCAN single point with density of states (16 atoms, 180 k-points, 1,071-point k-mesh for the density of states, spin-polarised): 3.4 min on 16 vCPUs (Intel Xeon)."]}}